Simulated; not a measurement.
{"property": "capture of carriers at a defect's level", "host": "Hf₀.₅Zr₀.₅O₂ in hafnia's polar orthorhombic form, with Hf and Zr in alternate (001) planes", "formula": "HfZrO4", "space_group": "Pc", "defect": "Al on a site of Hf next to Ta on a site of Hf", "symbol": "Al_Hf–Ta_Hf", "level": "(-2/-3)", "series": ["Capture at the levels of Al_Hf–Ta_Hf in Hf₀.₅Zr₀.₅O₂ in hafnia's polar orthorhombic form, with Hf and Zr in alternate (001) planes", "Capture at the (-2/-3) level of Al_Hf in Hf₀.₅Zr₀.₅O₂ in hafnia's polar orthorhombic form, with Hf and Zr in alternate (001) planes, alone and with a neighbouring defect", "Capture at the (-2/-3) level of Ta_Hf in Hf₀.₅Zr₀.₅O₂ in hafnia's polar orthorhombic form, with Hf and Zr in alternate (001) planes, alone and with a neighbouring defect"], "method": "Every value is calculated by DFT, and not measured, in our plane-wave PAW DFT code. Each is under its method's name: the screened hybrid HSE06; DD-r²SCAN, which is r²SCAN with a share of 1/ε∞ = 0.205 of unscreened exact exchange; the middle-range hybrid HISS; or plain r²SCAN, whose gap is too narrow. The cell has 144 sites, on r²SCAN's lattice, with one mean-value k-point and smooth cutoffs centred on 510 eV (HSE06 and HISS) and 540 eV (DD-r²SCAN and r²SCAN). Each charge's start came from a search of many sites, shapes and spins in r²SCAN and HSE06, on an earlier build. HSE06 relaxed those starts. To find two states that a downhill path joins, one charge's structure is then given the other charge and relaxed. Each method relaxed both states at those spins, and followed each along the line through the minima, with closed shells kept unpolarised. Lower electronic states were searched for at both minima's structures, and not at the other points. The points take a looser SCF tolerance than the default, which moved a test's energy by under 0.2 meV. Where the carrier leaves its orbital on the defect, the difference of the two curves is extended as a straight line. Levels have Kumagai and Oba's correction (Phys. Rev. B 89, 195205), and count from that method's own band edges. The ions beyond the cell are added, as a second vibration that a point charge displaces, to the relaxation energies, Huang–Rhys factors, light, barriers and cross-sections. Cross-sections follow Alkauskas, Yan and Van de Walle (Phys. Rev. B 90, 075202), on each method's anharmonic curves. All take HSE06's electron–phonon coupling with the bands within 26 meV of the edge, uncorrected for the cell's charge, and a point charge's Sommerfeld factor at HSE06's harmonic mean mass. That analysis is by our own code. There is no spin–orbit coupling, dispersion term, vibrational entropy or narrowing of the gap by vibrations.", "lab_check": {"result": "This kind missed most of the marks that were set before it was compared with measurements. Only its levels passed. The figures are HSE06's, mostly for Si, Ge and GaN, and no gate oxide or silicon nitride was checked.", "levels": "Passed in HSE06 and DD-r²SCAN, and missed in the other two. 55 of 57 were found, and missed by 0.13 eV on average (10% of the gap), and by up to 0.67. DD-r²SCAN's missed by 0.13, HISS's by 0.18 and r²SCAN's by 0.28. Differences within a host missed by 0.14 eV, which is 90% of their mean size, though those over 0.2 eV had the right sign in 93% of pairs. The only three in oxides (Ga₂O₃ and ZnO) were all about 0.4 eV too shallow (34 to 71% of their depth). HSE06's gaps of GaN and AlN are 8% too narrow, and the other hybrids' 5 to 16% too wide. Oxides' gaps may be further off.", "relaxation_energies": "Missed. 20 were too large by 0.17 eV on average (53% of the measured mean), as an offset and not a factor, and the other hybrids' were larger still. In GaN about 0.07 eV of that comes from how the measured ones are defined. Changes within a host were good to 28%, and those over 0.1 eV had the right sign in 96% of pairs. Ten phonon energies were 37% too low, largely as they leave out the ions beyond the cell.", "light": "Missed. All 16 energies were too low, by 0.45 eV on average (17%; DD-r²SCAN's missed by 12% and HISS's by 11%) and by up to 1.3 in ZnO, though changes over 0.2 eV within a host all had the right sign. Ten widths in GaN were within 11% on average, but their order was unreliable.", "cross_sections": "Missed badly. 30 of 44 got a value. The 16 that release under three times their relaxation energy were off by a median factor of 10, and by up to 10⁵. The other 14 were off by a median factor of about 6,000, and by up to 10¹⁰ or more, nearly all too low, as were all 7 at attractive centres.", "barriers": "Missed. The cross-sections' own had a value for only 11, which missed by 0.02 eV on average, or as much as their size. Of the 16 classical barriers on the curves, 8 were under 0.1 eV, and the rest were 0.12 to 2.3 eV. So a high barrier or a small cross-section here doesn't show that the real capture is slow."}, "known_error": "A random sample, of 69 levels of 25 defects, was repeated in HSE06 in a cell about twice as large, at one k-point. In gaps over 2 eV the levels moved by 0.3% of the gap on average, the relaxation energies by 1.5% of their mean and the barriers by 5% of theirs. In narrower gaps those were 1.3%, 7% and 27%, the last mostly in a few cases. Cross-sections typically moved under twofold, but at worst by over 10⁵ (in Ge). By the later, fuller set of those repeats, about one in nine distances between the minima, and one in seven Huang–Rhys factors, moved by 10% or more. Searching 26 crossings in all coordinates changed their barriers by about 20% of their mean, and lowered 5 by over 0.1 eV. In a small cell, VASP's HSE06 repeated 172 sums of the two relaxation energies to 0.3% of their mean in the wider gaps, and to 0.5% in the narrower. In one more it ended in another electronic state, and was 55% higher. A barrier that rests on an extended curve is rough. Searching 61 defects again, with three times the random moves, found a lower state at 7 of their 183 stable charges (4%).", "definitions": "Q is the mass-weighted distance along the straight line from the higher charge's minimum (x = 0) to the lower's (x = 1). A charge's relaxation energy is its energy at the other's structure above its own minimum. Its phonon energy is from the cell's curvature along Q about that minimum, and its Huang–Rhys factor counts the phonons in its relaxation. A barrier on the curves is the least classical energy at which the two states meet, with the carrier at its band's edge. Tunnelling or a crossing off the line can make a real activation energy far lower, and a repulsive centre's field adds to it. Marcus's is (released − λ)²/4λ, for the mean relaxation energy λ, where the two are within twofold. A capture is inverted if it releases more than the final charge's relaxation energy. Light's energies are vertical ones, between the level and that band's edge. They're given where they lie in the gap and both charges keep the carrier on the defect, and don't show that it glows. A width is at half height, for a Gaussian. It takes one vibration along the line for all those in the cell, and so is narrower than they would give wherever soft and stiff ones both take part. A cross-section is for direct capture by many phonons alone, into one final structure, and is the coefficient over √(3kT/m), with the density-of-states mass. It leaves out capture through excited or hydrogen-like states, other vibrations, Auger capture and light, so a real one can be far larger. The carrier is taken to be in its band, though many oxides trap holes by themselves. A host's atom between the sites, with an empty site beside it, has sometimes just swung aside by about 1 Å, with its bonds whole. A small v is a vacancy.", "notes_with_values_in_HSE06_unless_they_name_another_method": ["In this host HSE06 traps a hole with no defect, about 0.35 eV from its band's edge. So a defect binds one only by as much as its level is deeper than that.", "Some of these results are doubtful; see the notes after them."], "band_gap_eV": {"HSE06": 5.62, "DD-r²SCAN": 6.33, "HISS": 6.49, "r²SCAN": 4.47}, "level_above_valence_band_eV": {"HSE06": 5.31, "DD-r²SCAN": 5.83, "HISS": 6.2, "r²SCAN": 4.51}, "distance_between_the_minima_u½Å": {"HSE06": 5.23, "DD-r²SCAN": 5.15, "HISS": 5.13, "r²SCAN": 5.18}, "longest_move_of_an_atom_Å": {"HSE06": 0.43, "DD-r²SCAN": 0.44, "HISS": 0.44, "r²SCAN": 0.42}, "part_of_each_relaxation_energy_from_ions_beyond_the_cell_eV": 0.29, "states": [{"charge": -2, "net_spin_μB": 2, "structure_in_HSE06": "One Al lies on a 7-fold site of Hf, with 6 O at 1.90 to 2.08 Å. One Ta lies on a 7-fold site of Hf, with 7 O at 2.07 to 2.38 Å. Those two atoms are 3.75 Å apart.", "relaxation_energy_eV": {"HSE06": 1.38, "DD-r²SCAN": 1.41, "HISS": 1.5, "r²SCAN": 1.28}, "phonon_energy_meV": {"HSE06": 20, "DD-r²SCAN": 21, "HISS": 22, "r²SCAN": 20}, "Huang_Rhys_factor": {"HSE06": 57.0, "DD-r²SCAN": 57.0, "HISS": 58.0, "r²SCAN": 53.0}}, {"charge": -3, "net_spin_μB": 1, "structure_in_HSE06": "One Al lies on a 7-fold site of Hf, with 6 O at 1.88 to 2.03 Å. One Ta lies on a 7-fold site of Hf, with 7 O at 2.04 to 2.32 Å. Those two atoms are 3.79 Å apart. Of the host's other atoms, these have drawn together: Hf–O from 3.28 to 2.64 Å.", "relaxation_is_a_rough_one_from_an_extended_curve_in": "HSE06, DD-r²SCAN, HISS and r²SCAN", "relaxation_energy_eV": {"HSE06": 1.27, "DD-r²SCAN": 1.0, "HISS": 1.07, "r²SCAN": 1.03}, "phonon_energy_meV": {"HSE06": 22, "DD-r²SCAN": 23, "HISS": 24, "r²SCAN": 20}, "Huang_Rhys_factor": {"HSE06": 48.0, "DD-r²SCAN": 35.0, "HISS": 36.0, "r²SCAN": 41.0}}], "electron_capture": {"reaction": "Al_Hf–Ta_Hf(-2) + e⁻ → Al_Hf–Ta_Hf(-3)", "centre": "repulsive", "energy_released_eV": {"HSE06": 0.31, "DD-r²SCAN": 0.5, "HISS": 0.3, "r²SCAN": -0.05}, "barrier_rests_on_an_extended_curve_in": "HSE06, DD-r²SCAN and r²SCAN", "Marcus's_barrier_eV": {"HSE06": 0.19, "DD-r²SCAN": 0.1, "HISS": 0.19, "r²SCAN": 0.31}, "absorbed_light_that_frees_the_carrier_eV": {"HSE06": 1.68, "DD-r²SCAN": 1.92, "HISS": 1.8, "r²SCAN": 1.23}, "direct_multiphonon_cross_section_at_300_K_cm²": {"HSE06": 3.9e-21, "DD-r²SCAN": 4e-19, "HISS": 3.2e-21, "r²SCAN": 2.7e-23}, "its_range_among_the_hybrids_in_decades": 2.1, "in_HSE06": {"coupling_eV_per_u½Å": 0.021, "coupling_taken_at": "Al_Hf–Ta_Hf(-3)", "Sommerfeld_factor_at_300_K": 0.0004, "coefficient_at_300_K_cm³_per_s": 3.4e-14, "cross_section_cm²": {"150 K": 2e-24, "450 K": 9e-20}, "its_activation_energy_near_300_K_eV": 0.23}}, "hole_capture": {"reaction": "Al_Hf–Ta_Hf(-3) + h⁺ → Al_Hf–Ta_Hf(-2)", "centre": "attractive", "energy_released_eV": {"HSE06": 5.31, "DD-r²SCAN": 5.83, "HISS": 6.2, "r²SCAN": 4.51}, "barrier_on_the_curves_eV": {"HSE06": "over 2.5", "DD-r²SCAN": "over 2.5", "HISS": "over 2.5", "r²SCAN": "over 2.5"}, "Marcus's_barrier_eV": {"HSE06": "over 2.5", "DD-r²SCAN": "over 2.5", "HISS": "over 2.5", "r²SCAN": 2.44}, "emitted_light_eV": {"HSE06": 3.94, "DD-r²SCAN": 4.41, "HISS": 4.7, "r²SCAN": 3.24}, "its_width_at_0_K_eV": {"HSE06": 0.48, "DD-r²SCAN": 0.49, "HISS": 0.51, "r²SCAN": 0.47}, "doubts_on_the_cross_section": "In HSE06 the capture releases over three times its relaxation energy, where one vibration gives far too little, and other routes usually take over. An attractive centre often captures much faster through its hydrogen-like states.", "direct_multiphonon_cross_section_at_300_K_cm²": {"HSE06": "under 1e-24", "DD-r²SCAN": "under 1e-24", "HISS": "under 1e-24", "r²SCAN": "under 1e-24"}, "in_HSE06": {"coupling_eV_per_u½Å": 0.027, "coupling_taken_at": "Al_Hf–Ta_Hf(-3)", "Sommerfeld_factor_at_300_K": 27.0}}, "agreement_between_methods": {"the_level_lies": {"in the gap's upper half": "HSE06, DD-r²SCAN and HISS", "outside the gap": "r²SCAN"}, "the_lower_barrier_on_the_curves_is": {"the electron's": "HSE06, DD-r²SCAN, HISS and r²SCAN"}, "the_electron's_capture_is": {"not inverted": "HSE06, DD-r²SCAN, HISS and r²SCAN"}, "the_hole's_capture_is": {"inverted": "HSE06, DD-r²SCAN, HISS and r²SCAN"}, "range_of_λ_among_the_hybrids_as_percent_of_its_mean": 9}, "atoms_in_HSE06": {"orbital_that_takes_the_carrier": "By Löwdin's projections at x = 0.5 and one k-point, which can make like atoms differ, it has 34% on Zr1 (mostly d), 27% on Ta1 (mostly d) and 7% on Zr2 (mostly d), and 6% on the half of the atoms that is furthest from the defect.", "bonds_and_near_distances_that_change_most_Å_from_-2_to_-3": ["Hf1–O13 3.162 → 2.642", "Zr3–O14 2.396 → 2.789", "Zr3–O2 3.088 → 2.789", "O15–Zr1 2.553 → 2.825", "Zr3–O16 2.148 → 2.343", "Hf1–O17 2.294 → 2.382"], "columns": "atom | place at x = 0, in Å from the defect's middle | move to x = 1, in Å | moments at x = 0 and 1, in μB | Bader charges likewise", "nearest_atoms": ["Al1 | 1.36 -1.29 0.07 | 0.01 -0.06 0.02 | 0.01 0.00 | 2.58 2.59", "Ta1 | -1.36 1.29 -0.07 | 0.01 0.00 -0.11 | 1.27 0.72 | 2.29 2.10", "O1 | 1.71 -0.36 1.68 | -0.01 -0.01 0.01 | 0.00 0.00 | -1.46 -1.46", "O2 | 0.32 0.04 -0.83 | -0.05 -0.16 0.02 | 0.05 0.04 | -1.46 -1.47", "O3 | 2.90 -0.36 -0.76 | 0.01 -0.02 0.04 | 0.00 0.00 | -1.45 -1.45", "O4 | -0.09 -2.32 1.00 | 0.01 -0.04 -0.01 | 0.00 0.00 | -1.46 -1.46", "O5 | 2.08 -2.61 -1.29 | 0.00 -0.01 0.01 | 0.00 0.00 | -1.46 -1.47", "O6 | -0.92 0.34 1.72 | 0.00 -0.01 -0.06 | 0.02 0.00 | -1.35 -1.34", "O7 | 2.47 -2.67 1.16 | 0.00 0.00 0.00 | 0.00 0.00 | -1.43 -1.44", "O8 | -2.37 -0.38 -0.81 | -0.03 -0.02 0.19 | 0.04 0.02 | -1.37 -1.36", "O9 | -0.34 2.72 -1.30 | 0.02 0.12 0.01 | 0.06 0.03 | -1.41 -1.40", "O10 | -2.85 2.29 1.17 | 0.03 0.01 -0.01 | 0.03 0.02 | -1.38 -1.38", "O11 | -0.21 2.73 1.23 | 0.01 -0.05 -0.03 | 0.04 0.02 | -1.39 -1.38", "O12 | -3.04 2.33 -1.39 | -0.01 -0.01 0.03 | 0.02 0.01 | -1.38 -1.39", "Zr1 | 0.76 1.18 -2.47 | -0.17 -0.03 0.07 | 0.12 0.01 | 2.67 2.37", "Zr2 | -1.76 3.64 -2.62 | -0.01 -0.05 -0.01 | 0.03 0.02 | 2.73 2.69", "O13 | -0.91 0.24 -3.45 | 0.19 -0.24 -0.30 | 0.02 -0.01 | -1.38 -1.40", "Zr3 | -1.81 -1.36 -2.58 | 0.03 0.21 0.18 | 0.03 0.01 | 2.72 2.60", "O14 | -0.15 -2.40 -3.96 | 0.14 -0.17 -0.07 | 0.00 0.00 | -1.39 -1.36", "Hf1 | 1.20 -1.37 -5.18 | -0.04 0.08 0.08 | 0.00 0.00 | 2.77 2.77", "O15 | 2.49 2.38 -3.93 | 0.06 0.06 -0.06 | 0.00 0.00 | -1.38 -1.37", "O16 | -2.82 -2.73 -3.90 | 0.04 0.05 0.02 | 0.00 0.00 | -1.40 -1.41", "O17 | -0.41 -2.38 -6.47 | -0.04 -0.01 -0.01 | 0.00 0.00 | -1.39 -1.39"]}, "curves_in_HSE06": {"columns": "x | Q in u½Å | the cell's energy in eV above its own minimum, of Al_Hf–Ta_Hf(-2) | of Al_Hf–Ta_Hf(-3). Brackets mark a point that the curve leaves out, as one charge's electrons are changing their state there or before it, and a dash one that wasn't obtained.", "points": ["-1.10 | -5.76 | 2.625 | (3.072)", "-0.85 | -4.46 | 1.430 | (1.905)", "-0.60 | -3.15 | 0.639 | (1.136)", "-0.35 | -1.84 | 0.195 | (0.710)", "0.00 | 0.00 | 0.000 | (0.529)", "0.25 | 1.31 | 0.074 | (0.495)", "0.50 | 2.61 | 0.275 | 0.287", "0.75 | 3.92 | 0.604 | 0.087", "1.00 | 5.23 | 1.089 | 0.000", "1.33 | 6.95 | 2.040 | 0.200", "1.56 | 8.17 | 2.965 | 0.624", "1.82 | 9.50 | 4.287 | 1.425", "2.07 | 10.82 | 5.982 | 2.632"]}, "host_crystal": {"primitive_cell_Å": ["0.0000 5.0511 0.0000", "-0.0077 0.0000 5.0781", "5.2654 0.0000 -0.0080"], "supercell_matrix": [[-2, 1, -1], [1, -2, -1], [-1, -2, 1]], "nearest_image_Å": 12.5, "means_over_directions_in_r²SCAN": {"optical_permittivity": 4.88, "static_permittivity": 23.6, "mean_longitudinal_optical_phonon_meV": 83}, "masses_of_one_band_and_valley_in_HSE06": {"electron": {"density_of_states": 1.8, "harmonic_mean": 1.8}, "hole": {"density_of_states": 2.5, "harmonic_mean": 1.7}}}, "notes_on_the_results": {"notes_with_values_in_HSE06_unless_they_name_another_method": ["In the search for starts Al_Hf–Ta_Hf(-2) had another spin within 0.1 eV, so its spin is undecided.", "Al_Hf–Ta_Hf(-3) is never the lowest charge (a negative U), by at least 0.06 eV: -2 and -4 are equal at 5.25 eV from the valence band's edge.", "In the search for starts this pair at -2 and -3 lay above its separated parts at every Fermi level, so there it isn't bound, and would last only while they can't move.", "In HSE06 the carrier changes its orbital on the defect between the minima. The curves keep to one orbital, so barriers beyond that change are less sure.", "In r²SCAN the level lies outside the gap, so one of the two charges would give up its carrier to a band."]}, "run_times": ["HSE06 relaxation and search for lower electronic states in our DFT code, 3 runs (144 atoms): 39 to 46 s each on one H100.", "HSE06 in our DFT code: both charges' relaxations, the points of both curves, and the searches for lower electronic states (144 atoms): 304 s on one H100.", "HSE06 relaxation of the perfect supercell, and band edges in the primitive cell, in our DFT code (144 atoms): 24 s on one H200.", "HSE06 electron–phonon couplings with the band edges in our DFT code (144 atoms): 113 s on one H100.", "DD-r²SCAN in our DFT code: both charges' relaxations, the points of both curves, and the searches for lower electronic states (144 atoms): 366 s on one H100.", "DD-r²SCAN relaxation of the perfect supercell, and band edges in the primitive cell, in our DFT code (144 atoms): 24 s on one H200.", "HISS in our DFT code: both charges' relaxations, the points of both curves, and the searches for lower electronic states (144 atoms): 526 s on one H100.", "HISS relaxation of the perfect supercell, and band edges in the primitive cell, in our DFT code (144 atoms): 34 s on one H200.", "r²SCAN in our DFT code: both charges' relaxations, the points of both curves, and the searches for lower electronic states (144 atoms): 1,318 s on 32 vCPUs (Intel Xeon 6975P-C).", "r²SCAN relaxation of the perfect supercell, and band edges in the primitive cell, in our DFT code (144 atoms): 17 s on 32 vCPUs (AMD EPYC)."]}